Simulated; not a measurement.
{"formula": "Mn3Ge", "space_group": "Pm-3m", "property": "relaxed structure and formation energy", "method": {"name": "r²SCAN", "program": "dft", "known_error": "On magnetic metals in our tests, it missed measured formation enthalpies by 0.08 eV per atom and volumes by 2% on average. Its competing phases and elements may have used one too. Put on one zero, their energies agreed within 0.13 meV per atom in nine of ten, but about one magnetic run in fifty ended in another state."}, "notes": ["A learned potential took the relaxation's first steps, and DFT finished it. No distortion of lower symmetry was looked for, except any that an order of spins or orbitals brings, so the crystal may be unstable against one.", "The hull is built from a list of measured and predicted phases of these elements, in the same method. Most of those were relaxed by a learned potential and then loosely by DFT, which in a few left the potential's cell as it was.", "In our tests the cohesive energies of 22 transition metals missed by 0.4 eV per atom on average, and a compound carries its elements' errors in proportion.", "The states at the Fermi level are averaged over about 0.1 eV.", "The formation energy is relative to antiferromagnetic δ-Mn (lower in r²SCAN than its usual form) and diamond Ge.", "A real form can lie above another if it is made at high pressure or temperature. DFT can also misrank two forms, as r²SCAN puts rutile above anatase, and hcp Co above bcc.", "A non-collinear magnetic order, of which none was calculated, may be lower.", "r²SCAN can give a metal moments that are too large, or that the real one lacks, and can choose the wrong order.", "r²SCAN's large moments on Mn made several metals' volumes over 5% too large in our tests."], "caution": "Some of these results are doubtful; see the notes after them.", "values": {"formation_energy_eV_per_atom": -0.132, "energy_above_hull_meV_per_atom": 21, "cohesive_energy_eV_per_atom": 3.52, "band_gap_eV": 0.0, "states_at_fermi_level_per_eV_per_atom": 0.54, "unenhanced_sommerfeld_coefficient_mJ_per_K2_per_mol_of_atoms": 1.27, "density_g_per_cm3": 7.13, "volume_Å3_per_atom": 13.82, "magnetic_order": "antiferromagnetic", "kind_of_order_is_decided_in_this_method": true, "net_moment_μB_per_formula_unit": 0.0, "dimensions_of_bonding": 3, "is_polar": false, "nearest_neighbours_Å": {"Mn–Ge": 2.69, "Mn–Mn": 2.69}, "neighbours": {"Mn": "8 Mn at 2.69 Å and 4 Ge at 2.69 Å [cuboctahedron]", "Ge": "12 Mn at 2.69 Å [cuboctahedron]"}, "shortest_distances_of_other_pairs_Å": {"Ge–Ge": 3.81}, "lowest_mixture_of_other_formulas": [{"formula": "Mn5Ge2", "space_group": "Ibam", "share_of_atoms": 0.583, "formation_energy_eV_per_atom": -0.169, "structure_is_from": "the Materials Project"}, {"formula": "Mn4Ge", "space_group": "I4/m", "share_of_atoms": 0.417, "formation_energy_eV_per_atom": -0.132, "structure_is_from": "our own calculations"}], "energy_above_that_mixture_meV_per_atom": 21}, "measured": ["Measured on Mn3Ge (phase not stated): Sommerfeld coefficient 5.62 mJ/(K²·mol of atoms) (single crystal, fit over 2-15 K, low-temperature specific heat).", "Measured on Mn3Ge (phase not stated): band gap 0 eV (a metal, no gap).", "Measured on Mn3Ge (D0_22, I4/mmm): saturation moment per atom 0.23 μB (298 K, composition Mn3.4Ge)."], "structure": {"cell": {"a": 3.809}, "sites": [["Mn", "3c", 0, 0.5, 0.5], ["Ge", "1a", 0, 0, 0]], "relaxed_in": "r²SCAN", "before_relaxation": {"source": "a calculated one from the Materials Project", "space_group": "Pm-3m", "cell": {"a": 3.651}, "sites": [["Mn", "3c", 0, 0.5, 0.5], ["Ge", "1a", 0, 0, 0]]}}, "notes_on_the_results": {"notes": ["Another structure of this formula, one from our own calculations in space group I4/mmm, lies 15 meV per atom below the crystal. That structure has a formation energy of −0.146 eV per atom and 13.8 Å³ per atom, and is listed with 4 atoms in its primitive cell. On its own mesh of k-points, that structure's gap is zero in r²SCAN.", "The relaxed crystal is itself among the listed phases, one from the Materials Project, and the Materials Project or the COD lists a sample in its space group.", "In its magnetic order, a distortion strains the crystal by up to 1.4% and shifts atoms by up to 0.07 Å, which is averaged out in the structure that is given."]}, "run_times": {"relaxation_and_ground_state": ["r²SCAN single point, 11 runs (spin-polarised): from 3 s (4 atoms, 864 k-points, light settings) to 30 s (8 atoms, 2,000 k-points) on 4 vCPUs, summing to 1.9 min.", "r²SCAN relaxation, 7 runs (spin-polarised): from 8 s (4 atoms, 686 k-points, 9 steps) to 62 s (4 atoms, 4,000 k-points, 5 steps) on 4 vCPUs, summing to 4.0 min.", "r²SCAN single point with band energies (8 atoms, 2,000 k-points, bands at 175 k-points, spin-polarised): 1.9 min on 4 vCPUs (Intel Xeon Platinum 8488C).", "Together these used 31 vCPU-minutes."]}}